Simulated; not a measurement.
{"formula": "Cs3Rb3MgF8", "space_group": "R-3m", "property": "orbital make-up of the electronic states", "method": {"name": "r²SCAN, with Löwdin's projections of the states", "program": "our DFT code", "known_error": "In our tests on 61 crystals, our DFT code and VASP agreed within 0.05 eV on a centre and 1 point on a share nine times in ten, but another choice of orbitals often changes a share by 10 to 60% of itself, and typically moves a centre by 0.1 eV, or by 0.3 for an early metal's d and 0.7 for a metal's p."}, "notes": ["Our DFT code projects the states on free atoms' orbitals, made orthogonal by Löwdin's method, and our own script averages over energy, so counts and shares are approximate.", "A shell's centre is the mean energy of the middle 80% of its filled states, over all its element's atoms, and its marks are the means around their 10% and 90% points. Its count includes its share of the bonds, so a formally empty shell has one too.", "What a shell has below the lowest energy that is counted, as in the 2s bands of N, O and F, is left out, so its count can be short.", "Energies are from the valence-band top, and states are counted down to −12 eV, or −17 for Cs 5p and Rb 4p. A shell may have gaps between its marks, so its centre is a mean and needn't be a level. Weight in a distant band can pull a mark far out, and the centre too.", "The shares of the highest filled and the lowest empty state are means over any states that are degenerate with them. Those within 0.3 eV can differ, since a flatter band nearby can outweigh that state.", "The empty d shell of Cs isn't projected on, so the other atoms' shares take in part of that weight.", "These states are calculated without spin–orbit coupling, which would split Cs 5p and Rb 4p.", "The remaining notes are on the crystal's structure and ground state.", "The gap of a halide in r²SCAN is typically 25 to 35% too narrow, by our tests."], "caution": "Some of these results are doubtful; see the notes after them.", "structure": {"cell": {"a": 7.857, "c": 19.992}, "sites": [["Cs", "9d", 0.5, 0, 0.5], ["Rb", "9e", 0.5, 0, 0], ["Mg", "3a", 0, 0, 0], ["F", "6c", 0, 0, 0.2568], ["F", "18h", 0.1244, 0.8756, 0.0586]], "relaxed_in": "r²SCAN", "starting_structure": "a calculated one from the Alexandria database"}, "values": {"filled_shells": {"Cs 5p": {"electrons_per_atom": 5.9, "centre_eV": -5.4, "lower_mark_eV": -6.0, "upper_mark_eV": -4.4}, "Rb 4p": {"electrons_per_atom": 6.0, "centre_eV": -7.65, "lower_mark_eV": -7.9, "upper_mark_eV": -7.4}, "F 2p": {"electrons_per_atom": 5.9, "centre_eV": -0.66, "lower_mark_eV": -1.5, "upper_mark_eV": -0.1}}, "shares_within_0.3_eV_of_the_valence_band_top_percent": {"F 2p": 96, "the rest": 4}, "shares_within_0.3_eV_of_the_conduction_band_bottom_percent": {"F 2p": 2, "the rest": 98}, "shares_of_the_highest_filled_state_percent": {"F 2p": 94, "the rest": 6}, "shares_of_the_lowest_empty_state_percent": {"F 2p": 1, "the rest": 99}}, "ground_state": {"method": "r²SCAN", "program": "our DFT code", "energy_above_hull_meV_per_atom": 59, "magnetic_order": "none"}, "notes_on_the_results": {"notes": ["The highest energy at which Cs 5p holds most of the states is −4.82 eV, and the next band begins 2.75 eV above that. The highest energy at which Rb 4p holds most of the states is −7.37 eV, and the next band begins 1.10 eV above that.", "The rest of the states lies in shells that aren't named, such as most elements' outer s, or in no orbital, as between the atoms. At the conduction-band bottom it is so large that the named shells are a poor description. Most metals' empty p shells aren't projected on, so their neighbours' counts and shares take in part of that weight."]}, "run_times": {"this_property": ["Our DFT code, r²SCAN single point with density of states (15 atoms, 4×4×4 k-mesh, 9×9×9 k-mesh for the density of states): 26 s on 16 vCPUs (Intel Xeon)."]}}